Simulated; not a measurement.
{"formula": "Hf5Ge4", "space_group": "Pnma", "property": "electric field gradients and quadrupole couplings", "method": {"name": "r²SCAN", "program": "dft", "known_error": "In our tests on 74 crystals, 83 quadrupole couplings of various elements lay typically 10% from the measured ones, and within 25% four times in five, though small ones can be far off."}, "notes": ["The gradients are for atoms at rest. Vzz is the tensor's principal value of largest size. A coupling is the size of eQVzz/h, for the isotope's tabulated quadrupole moment Q (Stone, IAEA, INDC(NDS)-0833, 2021). A site's number counts its element's sites in the structure's order.", "Spin–orbit coupling is left out, which can move the gradients at and beside Hf. In our tests it moved some heavy elements' by next to nothing, and Bi's in Bi₂Se₃ by over half."], "caution": "Some of these results are doubtful; see the notes after them.", "values": {"sites": {"Hf1": {"Vzz_1e21_V_per_m2": 5.03, "asymmetry": 0.84, "isotope": "177Hf", "quadrupole_coupling_size_MHz": 410, "highest_NQR_line_MHz": 81.2}, "Hf2": {"Vzz_1e21_V_per_m2": 11.6, "asymmetry": 0.36, "isotope": "177Hf", "quadrupole_coupling_size_MHz": 944, "highest_NQR_line_MHz": 200}, "Hf3": {"Vzz_1e21_V_per_m2": -9.37, "asymmetry": 0.86, "isotope": "177Hf", "quadrupole_coupling_size_MHz": 763, "highest_NQR_line_MHz": 151}, "Ge1": {"Vzz_1e21_V_per_m2": 7.19, "asymmetry": 0.04, "Vzz_axis": "at 24° to its shortest bond (to Ge)", "isotope": "73Ge", "quadrupole_coupling_size_MHz": 34.1, "highest_NQR_line_MHz": 5.68}, "Ge2": {"Vzz_1e21_V_per_m2": 8.5, "asymmetry": 0.8, "Vzz_axis": "towards a neighbouring Ge", "isotope": "73Ge", "quadrupole_coupling_size_MHz": 40.3, "highest_NQR_line_MHz": 6.35}, "Ge3": {"Vzz_1e21_V_per_m2": -8.19, "asymmetry": 0.46, "Vzz_axis": "at 37° to its shortest bond (to Hf)", "isotope": "73Ge", "quadrupole_coupling_size_MHz": 38.8, "highest_NQR_line_MHz": 6.36}}}, "structure": {"cell": {"a": 7.026, "b": 13.413, "c": 7.105}, "sites": [["Hf", "4c", 0.1837, 0.25, 0.0027], ["Hf", "8d", 0.0164, 0.0953, 0.3232], ["Hf", "8d", 0.1432, 0.6235, 0.1659], ["Ge", "4c", 0.0558, 0.25, 0.6127], ["Ge", "4c", 0.3228, 0.25, 0.3541], ["Ge", "8d", 0.1998, 0.0409, 0.9651]], "relaxed_in": "r²SCAN", "starting_structure": "a calculated one from the Materials Project"}, "ground_state": {"method": "r²SCAN", "program": "dft", "energy_above_hull_meV_per_atom": 0, "magnetic_order": "none"}, "notes_on_the_results": {"notes": ["By Löwdin's projections, Ge1's p orbital along the axis of Vzz holds 0.94 electrons, and the two across it 1.08 each on average; Ge2's p orbital along the axis of Vzz holds 0.91 electrons, and the two across it 1.09 each on average; Ge3's p orbital along the axis of Vzz holds 1.11 electrons, and the two across it 1.02 each on average. These counts move charge from anions to cations, so they compare only between sites with like neighbours, and to about 0.03 electron. In our tests an imbalance of under 0.2 electron followed the gradient poorly.", "At Hf1, Hf2 and Hf3, a coarser mesh of k-points may change the gradient by up to a quarter, or by 0.04 × 10²¹ V/m² where it is small.", "Where the asymmetry is near 1, Vzz's sign and axis say little."]}, "run_times": {"this_property": ["r²SCAN single point with electric field gradients, 2 runs (36 atoms): 47 s (72 k-points) and 70 s (180 k-points) on 16 vCPUs (AMD EPYC).", "r²SCAN single point (36 atoms, 144 k-points): 1.8 min on 16 vCPUs (AMD EPYC).", "Together these used 60 vCPU-minutes."]}}